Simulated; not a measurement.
{"formula": "IrSb3", "space_group": "Im-3", "property": "Bader charges", "method": {"name": "r²SCAN, with Bader's analysis of the density", "program": "our DFT code", "known_error": "In our tests on over 100 crystals, our DFT code's and VASP's mean charges of an element differed by 0.01 e in the median, and by about 0.3 e at most, in perchlorates, where our DFT code's match a calculation with all the electrons."}, "notes": ["A Bader charge is not an oxidation state: in a salt it's usually smaller, and in an alloy it also counts how the atoms share the space.", "Our own script averages the atoms' charges, and gives any maximum of the density on a bond between two like atoms of a non-metal or metalloid to those atoms.", "The values leave out spin–orbit coupling.", "The remaining notes are on the crystal's structure and ground state.", "The ground state's two gaps alone don't show whether spin–orbit coupling has inverted the bands."], "caution": "The crystal's structure or ground state is in some doubt; see the notes after the results.", "structure": {"cell": {"a": 9.327}, "sites": [["Ir", "8c", 0.25, 0.25, 0.25], ["Sb", "24g", 0, 0.1534, 0.3397]], "relaxed_in": "r²SCAN", "starting_structure": "a measured one from the Crystallography Open Database"}, "values": {"mean_charges_e": {"Ir": -0.86, "Sb": 0.29}, "mean_basin_volumes_Å3": {"Ir": 22.8, "Sb": 25.9}}, "ground_state": {"method": "r²SCAN", "program": "our DFT code", "energy_above_hull_meV_per_atom": 0, "magnetic_order": "none"}, "notes_on_the_results": {"notes": ["The remaining notes are on the crystal's structure and ground state.", "In r²SCAN, a gap as narrow as this crystal's is often half the real one, or less."]}, "run_times": {"this_property": ["Our DFT code, r²SCAN single point with Bader charges (16 atoms, 5×5×5 k-mesh): 32 s on 4 vCPUs (Intel Xeon)."]}}